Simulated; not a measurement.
{"property": "core-level binding energies and their shifts (XPS)", "surface": "bare Si(100), with buckled dimers (p(2×2))", "species": "BMe3 (trimethylborane), adsorbed whole. Its B is bonded to 1 Si of the surface.", "structure_from": "r²SCAN+rVV10 in our DFT code relaxed it, after a search with a learned potential. It's the lowest structure found in which the adsorbate stays whole, but the search also met a lower product of a reaction. In that functional it lies at -0.61 eV from the clean slab and the free adsorbate.", "series": ["Core levels after adsorption of compounds of B on bare Si(100), with buckled dimers (p(2×2)), changing the ligands", "Core levels after adsorption of the compounds MMe3 on bare Si(100), with buckled dimers (p(2×2)), changing the central atom M", "Core levels after adsorption of BMe3 on Si(100), changing how the surface is ended"], "slab": "The slab was cut from the bulk crystal, with 7 atomic layers and an H-capped back. The lowest 2 layers and their H are held. Here its cell has 56 Si, 25 H, B and 3 C in all, on 1.18 nm², which makes 0.85 of the added species per nm². The p(2×2) buckling stands in for the real face's closely related c(4×2).", "definition": "A binding energy is the energy that takes one electron out of that atom's core shell, with the other electrons relaxed and the nuclei held, as in the main line of an X-ray photoelectron spectrum (XPS). It counts from the clean face's vacuum level, with the substrate's own lines held where they are on the clean face, as spectra are aligned in practice. A measured spectrum counts from the sample's Fermi level, and so lies several eV lower, so it's the distances between the lines here, the substrate's included, that compare with one. A shift is this line less the other, so that a positive one is a higher binding energy. Its initial-state part is the change in the depth of the shell's Kohn–Sham level without a hole, and its final-state part is the rest, which is negative where the hole is better screened. Satellites, multiplets and vibrations are left out.", "method": "Plane-wave PAW DFT in VASP 6.6.1, in r²SCAN, HSE06 and PBEsol, all on that one structure, with a cutoff of 450 eV, real-space projectors, Gaussian smearing of 0.05 eV, a shifted 2×2 mesh, and the Coulomb kernel cut off across the vacuum. The PAW files are Si_GW, H, B and C. Each energy is the difference of two self-consistent total energies, with and without the hole (ΔSCF). The hole is spherical and has no spin, and the rest of the core is frozen. The runs have no spin. The electron leaves the slab. Our own classical correction turns the thin slab, with a hole in every cell, into a thick solid with one hole. It treats the hole as a charge in a layered dielectric (after Komsa and Pasquarello, Phys. Rev. Lett. 110, 095505, 2013), whose permittivity is the slab's own answer to a field in r²SCAN. With a hole the bands' fillings are held, with few or no empty bands, so VASP's warnings of too few bands and of their order are expected. The energy is minimised until a step gains under 3 meV, or for at most 16 steps (twice, if those still gain over 30), in PBEsol from the ground state's orbitals, and then in each other functional from the last one's. That aims at the state which grows out of the ground state, though where the hole pulls an empty level down, electrons can drift into it. HSE06 took one point of that mesh, plus r²SCAN's change from there to the whole mesh. Charges are Bader's, from critic2, and count the hole's own. They're only a rough guide to a shift, since a hole makes its atom's basin swell, and the border between two atoms of one element moves easily. So a species' gain of Bader electrons overstates what the hole draws from the slab, most of all where its atom is bonded to the surface. A bond here is a distance within about 0.4 Å of the sum of two covalent radii.", "scale": "The calculation gives only differences, so each functional is made to match one measured line of each element, which no shift depends on: B 1s at 199.98 eV in BCl3 gas (as given by Beach, 1985); C 1s at 290.84 eV in CH4 gas (as given by Wang and Chong, 2025); Si 2p3/2 at 107.1 eV in SiH4 gas (our estimate from the 107.3 eV that Ozaki et al., 2016 give for Si 2p, which we take for the doublet's centre).", "known_errors": "Our lab check was on bare and ended faces of Si, Ge, diamond and SiC, small organic molecules on Si and Ge, and bare III–V faces. r²SCAN missed 31 measured shifts between two lines of one element in one sample by 0.12 eV on average, or 25% of their mean size (HSE06 by 0.12 eV and PBEsol by 0.14 eV), and by 0.6 at most, and had the right sign in 24 of the 25 of 0.2 eV or more. It missed 6 distances between lines of unlike elements by 0.17 eV on average, or 0.06% (HSE06 by 0.16 eV and PBEsol by 0.24 eV), and by 0.3 at most. In a change of those from one species or surface to another it missed by 0.23 eV, or 25% of the changes' mean size. That met our own marks. It had no case like this one, with such a species on this sort of substrate, so these values' errors may be larger. On the molecules by which we chose the PAW files, r²SCAN's shifts differed on average from those of all-electron PySCF, whose whole core relaxes, by 0.10 eV for B (3%; 5 molecules; 0.12 eV in the final-state part alone), 0.05 eV for C (1%; 10 molecules; 0.03 eV in the final-state part alone) and 0.18 eV for Si (7%; 6 molecules; 0.11 eV in the final-state part alone). In tests on a few insulators and semiconductors, a line moved by 0.03 eV on average and 0.16 at most with the holes twice as far apart, at the same coverage (21 holes, in PBEsol); by 0.03 eV on average and 0.10 at most with a thicker slab (9 holes, in PBEsol); by 0.01 eV on average and 0.08 at most with a finer k-mesh (15 holes, in PBEsol); by 0.03 eV on average and 0.13 at most with a cutoff of 600 eV and exact projectors (9 holes, in r²SCAN). No shift of a surface species from a free molecule was checked against measurements, and such a one also has the error of the face's vacuum level. The lines are for this coverage, and include the field of the species in the other cells. In three PBEsol tests outside metals, a quarter of the coverage moved a line by 0.14 to 0.37 eV, or 14 to 27% of the species' change to the vacuum level. A line also depends on its structure: bonds 0.02 Å shorter moved one molecule's Hf 4f by 0.22 eV.", "substrate": {"about": "Its own lines are of a hole on one atom near the clean slab's middle, which is only 4 Å under its outermost atoms, moved by their initial-state shifts to the mean of that element's atoms there.", "binding_energy_eV": {"Si 2p3/2": {"r²SCAN": 104.24, "HSE06": 104.29, "PBEsol": 104.34}}, "standard_deviation_of_those_atoms'_levels_in_r²SCAN_eV": {"Si": 0.17}, "electronic_permittivity_in_the_slab's_middle_in_r²SCAN": 12.7, "change_of_the_vacuum_level_from_the_clean_face's_in_r²SCAN_eV": 0.34}, "lines": [{"line": "B 1s", "atom": "B1", "which_is": "B in BMe3, bonded to 3 C, and to Si of the surface", "atoms_like_it_with_itself": 1, "bond_lengths_ang": {"C": [1.61, 1.61, 1.63], "surface Si": [2.15]}, "height_over_the_clean_face's_outermost_heavy_atom_ang": 1.8, "binding_energy_eV": {"r²SCAN": 192.05, "HSE06": 191.86, "PBEsol": 192.37}, "shifts": [{"from": "free BMe3's B bonded to 3 C", "eV": {"r²SCAN": -3.86, "HSE06": -3.98, "PBEsol": -3.79}, "initial-state_part_in_r²SCAN_eV": -0.64, "final-state_part_in_r²SCAN_eV": -3.22}], "in_r²SCAN": {"bader_charge_without_and_with_the_hole_e": [1.68, -0.26], "species'_gain_of_bader_electrons_with_the_hole": 0.9, "correction_for_the_hole's_images_already_included_eV": 2.63}}, {"line": "C 1s", "atom": "C2", "which_is": "C in BMe3, bonded to 3 H and B", "atoms_like_it_with_itself": 3, "bond_lengths_ang": {"H": [1.09, 1.1, 1.1], "B": [1.61]}, "height_over_the_clean_face's_outermost_heavy_atom_ang": 2.5, "binding_energy_eV": {"r²SCAN": 287.63, "HSE06": 287.59, "PBEsol": 287.68}, "shifts": [{"from": "free BMe3's C bonded to 3 H and B", "eV": {"r²SCAN": -2.26, "HSE06": -2.32, "PBEsol": -2.27}, "initial-state_part_in_r²SCAN_eV": -0.28, "final-state_part_in_r²SCAN_eV": -1.98}], "in_r²SCAN": {"bader_charge_without_and_with_the_hole_e": [-0.59, -1.31], "species'_gain_of_bader_electrons_with_the_hole": 0.28, "range_of_the_like_atoms'_initial-state_shifts_from_this_one_eV": [-0.01, 0.28], "correction_for_the_hole's_images_already_included_eV": 2.91}}, {"line": "Si 2p3/2", "atom": "Si3", "which_is": "surface Si bonded to 3 Si, and to B of the species", "atoms_like_it_with_itself": 1, "bond_lengths_ang": {"Si": [2.37, 2.37, 2.37], "species B": [2.15]}, "height_over_the_clean_face's_outermost_heavy_atom_ang": -0.1, "binding_energy_eV": {"r²SCAN": 103.79, "HSE06": 103.86, "PBEsol": 103.96}, "shifts": [{"from": "the substrate's own line", "eV": {"r²SCAN": -0.45, "HSE06": -0.43, "PBEsol": -0.38}, "initial-state_part_in_r²SCAN_eV": -0.48, "final-state_part_in_r²SCAN_eV": 0.03}], "in_r²SCAN": {"bader_charge_without_and_with_the_hole_e": [0.39, -0.99], "correction_for_the_hole's_images_already_included_eV": 2.36}}], "agreement_of_the_functionals": {"shifts_whose_sign_they_agree_on": 3, "shifts_whose_sign_they_disagree_on": 0, "their_mean_span": "0.11 eV, or 5% of the shifts' mean size"}, "clean_face's_top_atoms'_binding_energies_in_r²SCAN_eV": ["Si bonded to 3 Si, 0.0 Å deep: 103.74", "Si bonded to 4 Si, 1.5 Å deep: 104.27", "Si bonded to 3 Si, 0.7 Å deep: 104.46"], "structure": {"about": "In Å, with z along the outward normal. The atoms with lines are numbered, and the rest of the species and the slab's nearest atoms follow.", "cell_ang": [[10.872, 0.0, 0.0], [0.0, 10.872, 0.0], [0.0, 0.0, 23.0]], "atoms": ["B1 0.00 0.00 0.00", "C2 1.33 0.61 0.67", "Si3 0.64 -0.65 -1.95", "H 1.05 1.05 1.64", "H 1.79 1.43 0.10", "H 2.11 -0.13 0.88", "C -0.61 -1.32 0.69", "H -1.04 -1.04 1.65", "H -1.43 -1.78 0.12", "H 0.13 -2.11 0.89", "C -1.11 1.11 -0.41", "H -1.52 1.53 0.53", "H -1.97 0.71 -0.96", "H -0.70 1.96 -0.97", "Si -1.05 -1.57 -3.33", "Si 1.56 1.04 -3.33", "Si 2.27 -2.28 -2.56", "Si -1.16 -6.85 -3.31", "Si -4.04 -9.72 -3.31", "Si -3.21 -7.68 -2.55", "Si 3.61 1.81 -2.55", "Si -1.82 -3.63 -2.55"]}, "run_times": ["the ground state of a slab in VASP, in PBEsol and then r²SCAN, with its answer to a field (85 atoms): 454 s on 16 vCPUs (Intel Xeon).", "the ground state of a slab in VASP, in PBEsol and then r²SCAN and then HSE06 (85 atoms): 304 s on 16 vCPUs (AMD EPYC).", "a core hole of a slab in VASP, in PBEsol and then r²SCAN, 3 runs (85 atoms): 209 to 354 s each on 16 vCPUs (AMD EPYC, Intel Xeon).", "a core hole of a slab in VASP, in PBEsol and then r²SCAN and then HSE06, 3 runs (85 atoms): 252 to 391 s each on 16 vCPUs (AMD EPYC, Intel Xeon)."]}